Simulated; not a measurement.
{"formula": "MgF2", "space_group": "P4_2/mnm", "property": "relaxed structure and ground state", "method": {"name": "PBE0", "program": "dft", "in_general": "The crystal is relaxed with density functional theory in a plane-wave PAW code, using PBE0, a hybrid functional with a quarter of exact exchange, with spin. DFT starts from a learned potential's guess (PET-MAD or PET-OMat) where that lies near the starting structure, and from the starting structure too where the guess goes far. A few collinear magnetic orders are tried wherever a moment survives, and the relaxation keeps the starting symmetry unless such an order lowers it. All this is at 0 K, for perfectly ordered crystals, without zero-point energy, spin–orbit coupling, a Hubbard U or long-range dispersion forces. Here r²SCAN relaxes each crystal first and searches its magnetic orders. PBE0 then relaxes it again on a coarser k-mesh, and its energy is corrected to the usual mesh by the change that r²SCAN shows between the two. In HSE06, where we tested it, that leaves an error of about 2 meV per atom in an insulator, and up to 20 in a metal. Where both functionals give a crystal no moments and a gap of over 0.15 eV, and r²SCAN shows that the coarser mesh displaces its structure, that is corrected in the same way."}, "values": {"volume_Å3_per_atom": 10.96, "density_g_per_cm3": 3.15, "formation_energy_eV_per_atom": -3.701, "band_gap_eV": 10.16, "least_direct_gap_eV": 10.16, "magnetic_order": "none"}, "structure": {"cell": {"a": 4.639, "c": 3.056}, "sites": [["Mg", "2a", 0, 0, 0], ["F", "4f", 0.3034, 0.3034, 0]], "relaxed_in": "PBE0", "starting_structure": "a measured one from the Crystallography Open Database", "before_relaxation": {"space_group": "P4_2/mnm", "cell": {"a": 4.625, "c": 3.052}, "sites": [["Mg", "2a", 0, 0, 0], ["F", "4f", 0.303, 0.303, 0]]}}, "measured": ["Measured at an unlisted temperature: a = 4.625 Å and c = 3.052 Å (Baur, Acta Crystallographica, 1956; COD 9007434). The relaxed volume is 0.7% larger. In the measured cell, the relaxed fractional coordinates put every atom within 0.01 Å of its measured place."], "notes_on_the_results": {"notes": ["Relaxed MgF₂: space group P4_2/mnm, 6 atoms in the primitive cell, 10.96 Å³ per atom, 3.15 g/cm³", "Neighbours: Mg has 6 F (2 at 1.99 and 4 at 2.00 Å) [MgF₆ octahedron, angles 80 to 100°]. F has 3 Mg (1 at 1.99 and 2 at 2.00 Å). The shortest Mg–Mg distance is 3.06 Å.", "Formation energy: −3.701 eV per atom, from hcp Mg (space group P6_3/mmc) and F₂ molecules.", "Magnetism: no moments.", "r²SCAN had relaxed the crystal to 10.85 Å³ per atom.", "Band gap (PBE0): 10.16 eV, direct, at Γ. On this structure r²SCAN's gap is 8.00 eV, and direct."]}, "run_times": {"this_calculation": ["r²SCAN single point, 4 runs (6 atoms): from 2 s (588 k-points) to 5 s (128 k-points, spin-polarised) on 4 vCPUs (Intel Xeon), summing to 14 s.", "r²SCAN relaxation (6 atoms, 128 k-points, 4 steps): 6 s on 4 vCPUs (Intel Xeon).", "PBE0 relaxation (6 atoms, 54 k-points, 4 steps): 12 s on 16 vCPUs (Intel Xeon).", "r²SCAN single point with band energies, 2 runs (6 atoms, 128 k-points): 1 s (bands at 3 k-points) and 3 s (bands at 108 k-points) on 4 vCPUs (Intel Xeon).", "PBE0 single point with band energies (6 atoms, 108 k-points, bands at 2 k-points): 18 s on 16 vCPUs (Intel Xeon).", "Together these used 9.6 vCPU-minutes."]}}